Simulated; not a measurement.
{"formula": "CaYSc2Se4", "space_group": "P2/m", "property": "orbital make-up of the electronic states", "method": {"name": "r²SCAN, with Löwdin's projections of the states", "program": "our DFT code", "known_error": "In our tests on 61 crystals, our DFT code and VASP agreed within 0.05 eV on a centre and 1 point on a share nine times in ten, but another choice of orbitals often changes a share by 10 to 60% of itself, and typically moves a centre by 0.1 eV, or by 0.3 for an early metal's d and 0.7 for a metal's p."}, "notes": ["Our DFT code projects the states on free atoms' orbitals, made orthogonal by Löwdin's method, and our own script averages over energy, so counts and shares are approximate.", "A shell's centre is the mean energy of the middle 80% of its filled states, over all its element's atoms, and its marks are the means around their 10% and 90% points. Its count includes its share of the bonds, so a formally empty shell has one too.", "Energies are from the Fermi level, and states are counted down to −17 eV. A shell may have gaps between its marks, so its centre is a mean and needn't be a level. Weight in a distant band can pull a mark far out, and the centre too.", "Densities of states are of both spins, and are converged to about 5%, except beside narrow peaks and in dips. Those at the Fermi level are averaged over about 0.1 eV, so beside a steep edge they take in its tail.", "The rest of the states lies in shells that aren't named, such as most elements' outer s, or in no orbital, as between the atoms. Most metals' empty p shells aren't projected on, so their neighbours' counts and shares take in part of that weight.", "The empty d shell of Ca is projected on for the shares, and not for the counts.", "The d shells of Ca, Y and Sc are wide enough to take in part of the neighbours' states, so their weight in the filled states and at the Fermi level can be too high.", "These states are calculated without spin–orbit coupling, which would split Se 4p."], "structure": {"cell": {"a": 6.913, "b": 3.976, "c": 6.912, "beta": 109.34}, "sites": [["Ca", "1a", 0, 0, 0], ["Y", "1f", 0, 0.5, 0.5], ["Sc", "1e", 0.5, 0.5, 0], ["Sc", "1g", 0.5, 0, 0.5], ["Se", "2m", 0.265, 0, 0.7545], ["Se", "2n", 0.2656, 0.5, 0.2562]], "relaxed_in": "r²SCAN", "starting_structure": "a calculated one from the Alexandria database"}, "values": {"filled_shells": {"Y 4d": {"electrons_per_atom": 2.2, "centre_eV": null, "lower_mark_eV": null, "upper_mark_eV": -0.3}, "Sc 3d": {"electrons_per_atom": 1.9, "centre_eV": -3.13, "lower_mark_eV": null, "upper_mark_eV": -0.2}, "Se 4p": {"electrons_per_atom": 4.9, "centre_eV": -5.08, "lower_mark_eV": -6.4, "upper_mark_eV": -4.0}}, "states_at_the_fermi_level_per_eV_per_atom": 0.53, "mean_states_per_eV_per_atom_in_ranges_from_the_fermi_level": {"−1.5 to 0 eV": 0.25, "−0.3 to 0 eV": 0.43, "0 to 0.3 eV": 0.58, "0 to 1.5 eV": 1.07}, "shares_at_the_fermi_level_percent": {"Sc 3d": 64, "Y 4d": 17, "Ca 3d": 6, "Se 4p": 6, "the rest": 7}, "states_at_the_fermi_level_per_eV_per_atom_of_its_element": {"Ca 3d": 0.27, "Y 4d": 0.73, "Sc 3d": 1.37, "Se 4p": 0.061}}, "ground_state": {"method": "r²SCAN", "program": "our DFT code", "energy_above_hull_meV_per_atom": 42, "magnetic_order": "none"}, "notes_on_the_results": {"notes": ["Part of Y 4d lies far down, among the s bands, which pull its lower mark down to −11.4 eV, and can pull its centre too, which comes out at −4.03 eV, so neither is given as a value.", "Part of Sc 3d lies far down, among the s bands, which pull its lower mark down to −8.7 eV, so that isn't given as a value.", "Within 1.5 eV of the Fermi level the density of states, per eV and atom and averaged over about 0.1 eV, is highest (2.00) at +1.30 eV. Within 1.5 eV of the Fermi level it is lowest (0.053) at the lower end of that range."]}, "run_times": {"this_property": ["Our DFT code, r²SCAN single point with density of states, 2 runs (8 atoms, 324 k-points, 1,700-point k-mesh for the density of states): 32 to 35 s each on 16 vCPUs (AMD EPYC).", "Of these, the runs added for the analysis of the shells (methods run: r²SCAN) used 8.5 vCPU-minutes.", "Of these, the runs added for the analysis of the Fermi level (methods run: r²SCAN) used 9.3 vCPU-minutes.", "A calculation may also rest on runs that weren't added for it."]}}